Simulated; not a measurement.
{"formula": "Cs3SrCr2Cl9", "space_group": "C2", "property": "relaxed structure and formation energy", "method": {"name": "r²SCAN+U+rVV10 (U = 1 eV on Cr)", "program": "dft", "known_error": "On oxides and halides with a U in our tests, it missed measured formation enthalpies by 0.03 eV per atom and volumes by 2% on average. Its competing phases and elements may have used any of our builds. Put on one zero, their energies agreed within 0.13 meV per atom in nine of ten, but about one magnetic run in fifty ended in another state."}, "notes": ["A learned potential took the relaxation's first steps, and DFT finished it. No distortion of lower symmetry was looked for, except any that an order of spins or orbitals brings, so the crystal may be unstable against one.", "The hull is built from a list of measured and predicted phases of these elements, in the same method. Most of those were relaxed by a learned potential and then loosely by DFT, which in a few left the potential's cell as it was.", "The energies of the metals with a U, and of O₂, F₂ and Cl₂, each have a shift that is fitted to measured formation enthalpies.", "A label such as Cs1 counts that element's sites, in the structure's order.", "The formation energy is relative to bcc Cs, fcc Sr (ferromagnetic in r²SCAN+rVV10, unlike the real metal; the moments lower that metal by about 8 meV per Sr atom), Cr's fitted energy and Cl₂'s fitted energy.", "Our list of phases has no other structure of this formula, so none was compared.", "In our tests on five chlorides and bromides, the gap in r²SCAN with a U was up to 1.5 eV too narrow.", "r²SCAN+U+rVV10 can choose the wrong magnetic order, or give one to a crystal that really has none.", "With a U, an order of the d orbitals can distort a crystal far more than it really does."], "caution": "Some of these results are doubtful; see the notes after them.", "values": {"formation_energy_eV_per_atom": -2.061, "energy_above_hull_meV_per_atom": 24, "band_gap_eV": 0.84, "gap_is_direct": true, "least_direct_gap_eV": 0.84, "density_g_per_cm3": 3.51, "volume_Å3_per_atom": 28.69, "magnetic_order": "ferromagnetic", "kind_of_order_is_decided_in_this_method": false, "net_moment_μB_per_formula_unit": 8.0, "dimensions_of_bonding": 3, "is_polar": true, "nearest_neighbours_Å": {"Cr–Cl": 2.39, "Sr–Cl": 2.77, "Cs–Cl": 3.52}, "neighbours": {"Cs1": "12 Cl at 3.59 to 3.76 Å [CsCl₁₂ cuboctahedron]", "Cs2": "12 Cl at 3.52 to 3.84 Å [CsCl₁₂ cuboctahedron]", "Sr": "6 Cl (2 at 2.77, 2 at 2.80 and 2 at 2.84 Å) [SrCl₆ octahedron, angles 87 to 93°]", "Cr": "6 Cl at 2.39 to 2.81 Å [CrCl₆ octahedron, uneven bonds]", "Cl1": "2 Cr at 2.49 Å (175° apart) and 4 Cs (2 at 3.69, 1 at 3.70 and 1 at 3.76 Å)", "Cl2, Cl3 and Cl4": "1 Cr at 2.42 to 2.61 Å, 1 Sr at 2.77 to 2.84 Å and 4 Cs at 3.59 to 3.84 Å", "Cl5": "2 Cr at 2.39 and 2.81 Å (175° apart) and 4 Cs at 3.52 to 3.79 Å"}, "lowest_mixture_of_other_formulas": [{"formula": "CsCrCl3", "space_group": "C2/c", "share_of_atoms": 0.5, "formation_energy_eV_per_atom": -1.8, "structure_is_from": "the Materials Project"}, {"formula": "CsSr2Cl5", "space_group": "P2_1/c", "share_of_atoms": 0.267, "formation_energy_eV_per_atom": -2.736, "structure_is_by_analogy": true}, {"formula": "Cs2CrCl4", "space_group": "Cmce", "share_of_atoms": 0.233, "formation_energy_eV_per_atom": -1.952, "structure_is_by_analogy": true}], "energy_above_that_mixture_meV_per_atom": 24}, "structure": {"cell": {"a": 12.681, "b": 7.462, "c": 9.098, "beta": 91.26}, "sites": [["Cs", "2a", 0, 0, 0], ["Cs", "4c", 0.1669, 0.4873, 0.6726], ["Sr", "2b", 0, 0.9784, 0.5], ["Cr", "4c", 0.1639, 0.4896, 0.1557], ["Cl", "2a", 0, 0.5045, 0], ["Cl", "4c", 0.0843, 0.2424, 0.323], ["Cl", "4c", 0.0896, 0.7162, 0.3139], ["Cl", "4c", 0.179, 0.989, 0.6863], ["Cl", "4c", 0.2424, 0.27, 0.002]], "relaxed_in": "r²SCAN+U+rVV10 (U = 1 eV on Cr)", "before_relaxation": {"source": "a calculated one from the Alexandria database", "space_group": "P-3m1", "cell": {"a": 7.447, "c": 9.194}, "sites": [["Cs", "1a", 0, 0, 0], ["Cs", "2d", "1/3", "2/3", 0.3251], ["Sr", "1b", 0, 0, 0.5], ["Cr", "2d", "1/3", "2/3", 0.8486], ["Cl", "3e", 0.5, 0, 0], ["Cl", "6i", 0.1771, 0.8229, 0.686]]}}, "notes_on_the_results": {"notes": ["The crystal's relaxation began in space group P-3m1 with 15 atoms in the primitive cell, and didn't keep that symmetry.", "Through its 6 Cl, Sr shares corners with 6 Cr. Through its 6 Cl, Cr shares corners with 3 Sr and 3 Cr (Cr–Cl–Cr 175°). That count leaves out Cs.", "The magnetic order is undecided, since the lowest states are too close to rank with confidence.", "Occupations of the d shells' natural orbitals, out of 1 for each spin, with U = 1 eV on Cr: Cr, majority 0.99 × 3, 0.95, 0.29 and minority 0.15, 0.09, 0.05, 0.04 × 2.", "The electrons with a U may settle in several states, and this is the lowest that a search found in this cell. The orbitals with a U have less symmetry than the starting structure, and the atoms were free to follow.", "The band gap is direct, at the zone-boundary point k = (1, 0, 0). Both edges of the gap belong to the majority spin. Here k is in the reciprocal axes of the conventional cell."]}, "run_times": {"relaxation_and_ground_state": ["The learned potential PET-OMat, first guess at the structure, which DFT may not use (15 atoms): 13 s on 4 vCPUs (Intel Xeon).", "r²SCAN+U+rVV10 single point, 10 runs (15 atoms, spin-polarised): from 20 s to 50 s (both of those: 18 k-points) on 4 vCPUs (Intel Xeon), summing to 6.8 min.", "r²SCAN+U+rVV10 single point, 16 runs (spin-polarised): from 9 s (15 atoms, 48 k-points, light settings) to 86 s (30 atoms, 42 k-points) on 16 vCPUs, summing to 11 min.", "r²SCAN+U+rVV10 search for the lowest filling of the orbitals, 3 runs (15 atoms, 9 k-points, spin-polarised, light settings): 31 s to 12 min each on 4 vCPUs (Intel Xeon), summing to 13 min.", "r²SCAN+U+rVV10 relaxation, 2 runs (15 atoms, spin-polarised): 29 s (48 k-points, 7 steps) and 91 s (4×4×4 k-mesh, 9 steps) on 16 vCPUs.", "r²SCAN+U+rVV10 single point with band energies, 2 runs (15 atoms, 84 k-points, spin-polarised): 50 s (bands at 5 k-points) and 94 s (bands at 88 k-points) on 16 vCPUs (Intel Xeon).", "Together these used 5.5 vCPU-hours."]}}